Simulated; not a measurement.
{"formula": "RbCeBe2Cl8", "space_group": "R-3", "property": "band gap", "method": {"name": "HSE06, without phonons or spin–orbit coupling", "program": "dft", "known_error": "We have no test on such magnets, and in our tests on 44 magnetic insulators of 3d metals HSE06 missed the measured gap by 0.7 eV on average."}, "notes": ["The least direct gap is taken within one spin.", "HSE06's band edges were sought on its k-mesh, at points where the ground state's bands lie at or near their edges, and where its own levels pointed to a narrower gap. So a place that symmetry doesn't fix is usually taken from those bands, and is only rough.", "Coordinates of k are in the reciprocal axes of the conventional cell.", "The remaining notes are on the crystal's structure and ground state.", "r²SCAN+U can choose the wrong magnetic order, or give one to a crystal that really has none."], "caution": "The crystal's structure or ground state is in some doubt; see the notes after the results.", "structure": {"cell": {"a": 6.263, "c": 27.851}, "sites": [["Rb", "3a", 0, 0, 0], ["Ce", "3b", 0, 0, 0.5], ["Be", "6c", 0, 0, 0.2532], ["Cl", "6c", 0, 0, 0.3225], ["Cl", "18f", 0.0159, 0.3156, 0.774]], "relaxed_in": "r²SCAN+U (U = 1 eV on Ce)", "starting_structure": "a calculated one from the Alexandria database"}, "values": {"band_gap_eV": 4.81, "gap_type": "between opposite spins", "valence_top_at": "near k = (0.2, 0.4, 1)", "conduction_bottom_at": "zone-boundary point k = (0.5, 0, 0.5)", "least_direct_gap_eV": 4.83, "least_direct_gap_at": "near k = (0.2, 0.4, 1)", "sizes_of_the_largest_moments_within_atomic_spheres_μB": {"Ce": 0.98}}, "ground_state": {"method": "r²SCAN+U", "program": "dft", "energy_above_hull_meV_per_atom": 46, "band_gap_eV": 2.15, "magnetic_order": "ferromagnetic", "kind_of_order_is_decided_in_this_method": false}, "notes_on_the_results": {"notes": ["The valence top is in the minority spin, and the conduction bottom in the other.", "The remaining notes are on the crystal's structure and ground state.", "The magnetic order is undecided, since the lowest states are too close to rank with confidence."]}, "run_times": {"this_property": ["HSE06 single point with band energies (12 atoms, 25 k-points, bands at 4 k-points, spin-polarised): 3.9 min on 16 vCPUs (Intel Xeon)."]}}